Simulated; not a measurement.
{"formula": "Ba2Ni(BO3)2", "space_group": "R-3m", "property": "refractive index and optical absorption", "method": {"name": "r²SCAN+U by independent particles, moved to HSE06's gap, without excitons, local fields, phonons or spin–orbit coupling", "program": "dft", "known_error": "We have no test on magnets, and in our tests on 54 other crystals with direct gaps over 1.2 eV, it missed the refractive index measured below the gap by 3% on average."}, "notes": ["In a magnet one shift for all transitions is crude, and those within an ion's own shell, which colour many such crystals, are missing.", "The onsets share the error of HSE06's gap. In our tests on 44 magnetic insulators of 3d metals, HSE06 missed the measured gap, mostly an edge of absorption, by 0.7 eV on average, and was usually too wide.", "The remaining notes are on the crystal's structure and ground state.", "In our tests on oxides of divalent Mn or Ni, the gap in r²SCAN with a U was mostly too narrow, by up to 1.8 eV.", "r²SCAN+U can choose the wrong magnetic order, or give one to a crystal that really has none."], "caution": "Some of these results are doubtful; see the notes after them.", "values": {"refractive_index_at_long_wavelengths": 1.83, "electronic_permittivity": 3.33, "refractive_index_at_589_nm": 1.85, "refractive_index_at_589_nm_by_polarisation": {"across c": 1.88, "along c": 1.78}, "birefringence_at_long_wavelengths": 0.095, "birefringence_at_589_nm": 0.101, "abbe_number": 55, "onset_of_direct_absorption_at_1_per_μm_eV": 5.53, "onset_above_band_gap_eV": 0.36, "onset_of_direct_absorption_at_10_per_μm_eV": 5.9, "direct_absorption_at_589_nm_per_μm": 0, "efficiency_of_an_ideal_solar_cell_0.5_μm_thick_by_direct_absorption_percent": 0.0}, "structure": {"cell": {"a": 5.343, "c": 16.49}, "sites": [["Ba", "6c", 0, 0, 0.2239], ["Ni", "3a", 0, 0, 0], ["B", "6c", 0, 0, 0.4096], ["O", "18h", 0.1498, 0.8502, 0.5901]], "relaxed_in": "r²SCAN+U (U = 2.4 eV on Ni)", "starting_structure": "a calculated one from the Open Quantum Materials Database"}, "ground_state": {"method": "r²SCAN+U", "program": "dft", "energy_above_hull_meV_per_atom": 5, "magnetic_order": "antiferromagnetic"}, "notes_on_the_results": {"notes": ["Every transition is moved up by 1.24 eV, which makes the least direct gap 5.26 eV, as in HSE06. The band gap in HSE06 is 5.17 eV, and without phonons nothing is absorbed between the two.", "The transition across r²SCAN+U's least direct gap is forbidden or nearly so: its Kane energy 2|p|²/m is under 0.01 eV. The first transition at that point whose mean Kane energy is 1 eV or more lies 1.93 eV higher.", "Some polarisation reaches 1 per μm at 5.50 eV, and at 5.65 eV all of them do, a spread of 0.15 eV. By axis, it is first reached at 5.51 eV across c and 5.65 eV along c.", "Up to 12 eV, the mean ε₂, smoothed by 0.1 eV, has peaks of 0.94 at 6.2 eV, 4.2 at 9.2 eV and 4.1 at 10.4 eV.", "The order of its spins splits polarisations that the given structure makes alike, so the spread of the onsets is unsure, and the birefringence may owe something to that order."]}, "run_times": {"this_property": ["HSE06 single point with band energies (22 atoms, 18 k-points, bands at 10 k-points, spin-polarised): 45 s on 16 vCPUs (AMD EPYC).", "r²SCAN+U single point with independent-particle optics (22 atoms, 160 k-points, 171 bands, k·p interpolation between the k-points, spin-polarised): 92 s on 16 vCPUs (AMD EPYC).", "r²SCAN+U single point with independent-particle optics (22 atoms, 160 k-points, 1 k-point for the optics, 67 empty bands, spin-polarised): 37 s on 16 vCPUs (AMD EPYC).", "Together these used 46 vCPU-minutes."]}}